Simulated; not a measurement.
{"formula": "Ba3Mn2Ge4O14", "space_group": "C2", "property": "electric field gradients and quadrupole couplings", "method": {"name": "r²SCAN+U (U = 1.7 eV on Mn)", "program": "dft", "known_error": "In our tests on 74 crystals, none a known magnet or with a U, 83 quadrupole couplings lay typically 10% from the measured ones, but small ones can be far off, and in four salts with nearly degenerate d orbitals Fe's Mössbauer splittings were mostly 1.6 to 3 times too large."}, "notes": ["The gradients are for atoms at rest. Vzz is the tensor's principal value of largest size. A coupling is the size of eQVzz/h, for the isotope's tabulated quadrupole moment Q (Stone, IAEA, INDC(NDS)-0833, 2021). A site's number counts its element's sites in the structure's order.", "The gradients are those of the magnetic state, whose order, uneven filling of the orbitals or slight distortion can give a site a gradient or an asymmetry that the structure's symmetry forbids. Where it makes a site's atoms differ, the largest is given. An NQR line leaves out the hyperfine field of that order, which would split it.", "The remaining notes are on the crystal's structure and ground state.", "In our tests on oxides, the gap in r²SCAN with a U missed measured ones by 0.5 eV on average, and was about as often too wide as too narrow.", "r²SCAN+U can choose the wrong magnetic order, or give one to a crystal that really has none."], "caution": "Some of these results are doubtful; see the notes after them.", "structure": {"cell": {"a": 15.162, "b": 8.155, "c": 5.404, "beta": 93.54}, "sites": [["Ba", "2a", 0, 0, 0], ["Ba", "4c", 0.2044, 0.6716, 0.9851], ["Mn", "2a", 0, 0.4705, 0], ["Mn", "2b", 0, 0.6573, 0.5], ["Ge", "4c", 0.1267, 0.349, 0.4575], ["Ge", "4c", 0.1667, 0.9653, 0.5107], ["O", "4c", 0.0566, 0.6354, 0.2015], ["O", "4c", 0.059, 0.2946, 0.2004], ["O", "4c", 0.088, 0.8471, 0.6449], ["O", "4c", 0.0942, 0.4916, 0.6705], ["O", "4c", 0.1557, 0.1685, 0.6333], ["O", "4c", 0.1747, 0.9644, 0.1961], ["O", "4c", 0.2294, 0.4084, 0.3301]], "relaxed_in": "r²SCAN+U (U = 1.7 eV on Mn)", "starting_structure": "a guess, made by putting other elements into another crystal's structure, and relaxing or resizing it with learned potentials"}, "values": {"sites": {"Ba1": {"Vzz_1e21_V_per_m2": 7.69, "asymmetry": 0.36, "isotope": "137Ba", "quadrupole_coupling_size_MHz": 43.9, "highest_NQR_line_MHz": 22.4}, "Ba2": {"Vzz_1e21_V_per_m2": -7.82, "asymmetry": 0.18, "isotope": "137Ba", "quadrupole_coupling_size_MHz": 44.6, "highest_NQR_line_MHz": 22.4}, "Mn1": {"Vzz_1e21_V_per_m2": 3.09, "asymmetry": 0.05, "Vzz_axis": "at 85° to its shortest bond (to O)", "isotope": "55Mn", "quadrupole_coupling_size_MHz": 24.7, "highest_NQR_line_MHz": 7.4}, "Mn2": {"Vzz_1e21_V_per_m2": 0.89, "asymmetry": 0.06, "Vzz_axis": "along c", "isotope": "55Mn", "quadrupole_coupling_size_MHz": 7.1, "highest_NQR_line_MHz": 2.13}, "Ge1": {"Vzz_1e21_V_per_m2": -10.1, "asymmetry": 0.65, "isotope": "73Ge", "quadrupole_coupling_size_MHz": 48.1, "highest_NQR_line_MHz": 7.73}, "Ge2": {"Vzz_1e21_V_per_m2": -10.7, "asymmetry": 0.62, "isotope": "73Ge", "quadrupole_coupling_size_MHz": 50.9, "highest_NQR_line_MHz": 8.22}, "O1": {"Vzz_1e21_V_per_m2": -6.35, "asymmetry": 0.92, "isotope": "17O", "quadrupole_coupling_size_MHz": 3.93, "highest_NQR_line_MHz": 1.05}, "O2": {"Vzz_1e21_V_per_m2": 9.55, "asymmetry": 0.46, "isotope": "17O", "quadrupole_coupling_size_MHz": 5.91, "highest_NQR_line_MHz": 1.71}, "O3": {"Vzz_1e21_V_per_m2": 9.9, "asymmetry": 0.19, "isotope": "17O", "quadrupole_coupling_size_MHz": 6.13, "highest_NQR_line_MHz": 1.83}, "O4": {"Vzz_1e21_V_per_m2": 9.6, "asymmetry": 0.45, "isotope": "17O", "quadrupole_coupling_size_MHz": 5.94, "highest_NQR_line_MHz": 1.72}, "O5": {"Vzz_1e21_V_per_m2": 10.1, "asymmetry": 0.61, "isotope": "17O", "quadrupole_coupling_size_MHz": 6.23, "highest_NQR_line_MHz": 1.76}, "O6": {"Vzz_1e21_V_per_m2": 10.1, "asymmetry": 0.1, "isotope": "17O", "quadrupole_coupling_size_MHz": 6.24, "highest_NQR_line_MHz": 1.87}, "O7": {"Vzz_1e21_V_per_m2": 10.1, "asymmetry": 0.52, "isotope": "17O", "quadrupole_coupling_size_MHz": 6.25, "highest_NQR_line_MHz": 1.79}}}, "ground_state": {"method": "r²SCAN+U", "program": "dft", "energy_above_hull_meV_per_atom": 0, "magnetic_order": "ferromagnetic", "kind_of_order_is_decided_in_this_method": false}, "notes_on_the_results": {"notes": ["By Löwdin's projections, Mn1's d orbitals hold 5.02 electrons, and dxy + dx²−y² − (dxz + dyz)/2 − dz² is −0.32, with z along the axis of Vzz; Mn2's d orbitals hold 5.01 electrons, and dxy + dx²−y² − (dxz + dyz)/2 − dz² is +0.30, with z along the axis of Vzz. These counts move charge from anions to cations, so they compare only between sites with like neighbours, and to about 0.03 electron. A positive imbalance makes Vzz more positive, but uneven p orbitals, which aren't counted, often outweigh it.", "Where the asymmetry is near 1, Vzz's sign and axis say little.", "The remaining notes are on the crystal's structure and ground state.", "The magnetic order is undecided, since the lowest states are too close to rank with confidence.", "The gap depends on the order: in r²SCAN+U and on the same k-points, another state, with opposed spins and no net moment, has a gap that is 0.13 eV wider.", "The electrons with a U may settle in several states, and this is the lowest that a search found in this cell."]}, "run_times": {"this_property": ["r²SCAN+U single point with electric field gradients (23 atoms, 144 k-points, spin-polarised): 95 s on 16 vCPUs (AMD EPYC).", "r²SCAN+U single point (23 atoms, 144 k-points, spin-polarised): 1.8 min on 16 vCPUs (AMD EPYC).", "Together these used 55 vCPU-minutes."]}}